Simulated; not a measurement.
{"formula": "Cu2InO4", "space_group": "I4_1/a", "property": "surface energy and band edges", "of": {"face": "(1 1 0)", "terminations": ["O, with 2 Cu at 0.76 Å beneath it as cut", "O, with In at 0.53 Å beneath it as cut"]}, "method": {"name": "r²SCAN on a slab, with HSE06 for the band edges that are marked so", "program": "dft", "known_error": "Magnets with a gap are untested, and on ten faces of other crystals ionisation energies were on average 0.8 eV too low in r²SCAN and 0.4 eV off in HSE06, and up to 1.7 and 1.1 too low."}, "notes": ["The slab was started in the crystal's magnetic order, and no other was tried at the face.", "The band edges given are the crystal's own.", "The surface stress is rough: in our test on one face of a metal, it went from 0.8 to 1.9 N/m with the mesh and the thickness.", "The moments are sizes, for each element's outermost atoms, however deep those lie. Each is within a sphere whose radius is about 0.4 of its atom's shortest bond, so a change in that bond at the face changes the value by that alone.", "The cut isn't flat, but goes round some atoms.", "The cut breaks 15.9 In–O (2.23 to 2.39 Å) and 5.3 Cu–O (1.83 to 1.92 Å) bonds per nm², for the two new faces together.", "The slab's two sides differ, so its energy and stress are their means, and any pair of numbers is in the order of the terminations.", "The slab's atoms weren't shaken in DFT, so any distortion that orders the orbitals at the face may have been missed. In our tests with a U on six faces whose ions have a choice of orbitals, shaking lowered two surface energies, by 12 and 23%.", "The slab is bare and stoichiometric. A learned potential (PET-OMat) chose its cut and starting positions, from which r²SCAN relaxed it, with its middle held. A reconstruction may have been missed.", "The remaining notes are on the crystal's structure and ground state.", "r²SCAN can choose the wrong magnetic order, or give one to a crystal that really has none."], "caution": "Some of these results are doubtful; see the notes after them.", "structure": {"origin_choice": 2, "cell": {"a": 5.503, "c": 9.534}, "sites": [["Cu", "8c", 0, 0, 0], ["In", "4b", 0, 0.25, 0.625], ["O", "16f", 0.1556, 0.0484, 0.8257]], "relaxed_in": "r²SCAN", "starting_structure": "a calculated one, made by putting other elements into a structure from the Materials Project or the Crystallography Open Database and relaxing it with the learned potential PET-OMat", "slab": {"atoms": 70, "thickness_A": 19.2, "surface_cell": {"a": 6.19, "b": 6.19, "gamma": 100.7}}}, "values": {"mean_surface_energy_J_per_m2": 1.39, "ionisation_energy_eV": [6.08, 6.17], "electron_affinity_eV": [5.78, 5.87], "ionisation_energy_hse06_eV": [7.51, 7.3], "electron_affinity_hse06_eV": [5.77, 5.56], "work_function_eV": [5.94, 6.04], "mean_tensile_surface_stress_averaged_over_directions_N_per_m": 1.9, "outer_atoms_move_out_from_slab_middle_A": [{"O": 0.16}, {"O": -0.12}], "moment_within_spheres_of_topmost_atoms_μB": [{"Cu": 0.47}, {"Cu": 0.15}], "their_moment_within_spheres_in_the_crystal_μB": [{"Cu": {"least": 0.02, "greatest": 0.56}}, {"Cu": {"least": 0.02, "greatest": 0.56}}]}, "ground_state": {"method": "r²SCAN", "program": "dft", "energy_above_hull_meV_per_atom": 2, "magnetic_order": "antiferromagnetic"}, "notes_on_the_results": {"notes": ["The slab has no gap. That may be because its faces have states of their own or charge passes between them, but also because its d or f electrons have filled other orbitals than in the crystal, so all its values are doubtful.", "HSE06 was run on a mesh that is coarse for a slab with no gap, so its band edges are less sure.", "The remaining notes are on the crystal's structure and ground state.", "In its magnetic order, a distortion strains the crystal by up to 1.8% and shifts atoms by up to 0.04 Å, which is averaged out in the structure that is given.", "Without a U, the gap in r²SCAN of a compound with moments on an open d shell can be several times too narrow."]}, "run_times": {"this_property": ["The learned potential PET-OMat, first guess at the structure, which DFT may not use (14 atoms): 13 s on 4 vCPUs (AMD EPYC).", "The learned potential PET-OMat, screening and relaxations of candidate slabs, 3 runs (at most 96 atoms): from 2.0 min (1 face) to 4.6 min (12 faces) on 16 vCPUs, summing to 8.9 min.", "r²SCAN single point, 21 runs (spin-polarised): from 13 s (14 atoms, 225 k-points) to 15 min (112 atoms, 54 k-points, cell with vacuum) on 16 vCPUs (AMD EPYC), summing to 1.7 h.", "r²SCAN relaxation in a fixed cell, 9 runs (spin-polarised, cell with vacuum): from 90 s (42 atoms, 16 k-points, 6 steps) to 10 min (112 atoms, 24 k-points, 5 steps) on 16 vCPUs (AMD EPYC), summing to 34 min.", "HSE06 single point with band energies (14 atoms, 60 k-points, bands at 6 k-points, spin-polarised): 44 s on 16 vCPUs (AMD EPYC).", "r²SCAN single point with band energies (14 atoms, 60 k-points, bands at 1 k-point, spin-polarised): 22 s on 4 vCPUs (AMD EPYC).", "r²SCAN single point with band energies, 2 runs (spin-polarised): 12 s (14 atoms, 128 k-points, bands at 1 k-point) and 9.1 min (70 atoms, 90 k-points, bands at 29 k-points, cell with vacuum) on 16 vCPUs (AMD EPYC).", "HSE06 single point, 3 runs (spin-polarised, cell with vacuum): from 5.5 min (42 atoms, 16 k-points) to 13 min (70 atoms, 8 k-points) on 16 vCPUs (AMD EPYC), summing to 26 min.", "Together these used 48 vCPU-hours.", "These runs were for 3 cuts of its faces together."]}}